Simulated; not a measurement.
{"formula": "RbNdP4O12", "space_group": "C2/c", "property": "vacancy", "of": {"defect": "O vacancy", "site": ["O", "8f", 0.0977, 0.3753, 0.4376], "charge": 0}, "method": {"name": "r²SCAN supercell, relaxed in a fixed cell", "program": "our DFT code", "known_error": "In 25 pure metals the vacancy's energy was 0.3 eV from the measured one on average and up to 1.1 eV off, and O's in twelve oxides 0.8 eV and up to 1.9; no alloy or metallic compound was checked, and of magnetic compounds only two oxides, whose O vacancies were 0.3 and 0.9 eV too high."}, "notes": ["It is in a supercell of 108 atoms that repeats every 11.9 Å.", "The 4f electrons of Nd are held in the core, so a vacancy's electrons or holes can't change their number here. If they do in the real crystal, the vacancy takes less energy.", "In the compound the chemical potential of O is at most its element's, and wherever it is lower, the vacancy costs less by as much.", "Only the neutral defect was calculated, though in a crystal with a gap a charged one may cost less.", "An element's sites are numbered in the order in which the structure lists them.", "The remaining notes are on the crystal's structure and ground state.", "Nd is calculated as trivalent, with its 4f electrons held in the core, so their moment and levels are left out. Its PAW file is pslibrary's, regenerated with an added f projector that was set by agreement with VASP.", "The gap in r²SCAN is usually too narrow, but the 4f levels that are left out, above all Pr's and Tb's, can really lie inside a wide gap, and make the real one narrower still."], "values": {"formation_energy_with_its_atom_put_in_its_element_eV": 4.0, "the_same_with_no_atom_moved_eV": 5.52, "element_as": "O₂ molecules", "change_of_net_moment_without_4f_moments_muB": 0.0}, "structure": {"cell": {"a": 7.905, "b": 12.802, "c": 10.685, "beta": 110.98}, "sites": [["Rb", "4e", 0, 0.1868, 0.25], ["Nd", "4e", 0, 0.8783, 0.25], ["P", "8f", 0.0388, 0.3339, 0.9922], ["P", "8f", 0.2167, 0.477, 0.441], ["O", "8f", 0.0624, 0.2528, 0.6064], ["O", "8f", 0.0674, 0.4316, 0.9098], ["O", "8f", 0.0977, 0.3753, 0.4376], ["O", "8f", 0.1488, 0.0089, 0.4208], ["O", "8f", 0.2066, 0.3037, 0.1049], ["O", "8f", 0.2234, 0.0318, 0.6749]], "relaxed_in": "r²SCAN", "starting_structure": "a measured one from the Crystallography Open Database"}, "ground_state": {"method": "r²SCAN", "program": "our DFT code", "energy_above_hull_meV_per_atom": 0, "magnetic_order_without_4f_moments": "none"}, "notes_on_the_results": {"notes": ["Of the sites that DFT relaxed, the cheapest is O3.", "Relaxing moves the nearest atoms: 2 P by 0.23 to 0.40 Å inwards. The distances that shorten by 0.4 Å or more, to under 3.6 Å, are 1 P–P from 3.00 to 2.25 Å, 1 O–Rb from 4.14 to 3.35 Å, 1 O–P from 3.38 to 2.98 Å, 1 O–P from 3.53 to 3.08 Å, 1 O–P from 3.90 to 3.13 Å, 1 O–P from 3.79 to 3.13 Å and 4 more, which may include new bonds. One further O atom moves by 0.8 Å.", "The crystal's gap in r²SCAN is 6.24 eV, and the vacancy leaves no level deep in it, and no free electrons or holes. Its filled levels lie up to about 0.2 eV above the valence band, so any electrons that it frees lie there or lower.", "A learned potential (PET-OMat) gave DFT its first guesses, and found no other low minimum by pushing the atoms around this vacancy. From the undistorted crystal, DFT reached the same energy. Also relaxed: O2, 0.23 eV higher (its largest move is O's 0.66 Å and its shortest new contact is P–P at 2.27 Å); O6, 0.24 eV higher (its largest move is O's 0.17 Å and its highest filled level lies about 1.0 eV above the valence band); O5, 0.31 eV higher (its largest move is Rb's 0.20 Å and its highest filled level lies about 1.0 eV above the valence band); O4, 0.37 eV higher; O1, 0.48 eV higher."]}, "run_times": {"this_property": ["The learned potential PET-OMat, relaxations of a supercell with a vacancy (107 atoms, 6 defect positions): 3.4 min on 16 vCPUs (Intel Xeon).", "Our DFT code, r²SCAN relaxation in a fixed cell, 9 runs (4 k-points): from 22 s (107 atoms, 7 steps) to 53 s (107 atoms, 11 steps) on 16 vCPUs (AMD EPYC), summing to 5.7 min.", "Our DFT code, r²SCAN single point, 24 runs: from 13 s (36 atoms, 48 k-points) to 88 s (107 atoms, 4 k-points, spin-polarised) on 16 vCPUs, summing to 15 min.", "Our DFT code, r²SCAN single point (36 atoms, 12 k-points): 14 s on 4 vCPUs (Intel Xeon).", "Together these used 6.3 vCPU-hours.", "Its runs, timed or not, include those on the perfect crystal, but not any shared ones behind its element's energy."]}}